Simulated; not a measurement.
{"formula": "YNiRuP2", "space_group": "I-4m2", "property": "Bader charges", "method": {"name": "r²SCAN, with Bader's analysis of the density", "program": "our DFT code", "known_error": "In our tests on over 100 crystals, our DFT code's and VASP's mean charges of an element differed by 0.01 e in the median, and by about 0.3 e at most, in perchlorates, where our DFT code's match a calculation with all the electrons."}, "notes": ["A Bader charge is not an oxidation state: in a salt it's usually smaller, and in an alloy it also counts how the atoms share the space.", "Our own script averages the atoms' charges, and gives any maximum of the density on a bond between two like atoms of a non-metal or metalloid to those atoms.", "Electrons between the atoms, as in an electride, count as an atom's unless the density has a maximum there."], "caution": "The crystal's structure or ground state is in some doubt; see the notes after the results.", "values": {"mean_charges_e": {"Y": 1.72, "Ni": 0.05, "Ru": -0.34, "P": -0.72}, "mean_basin_volumes_Å3": {"Y": 14.0, "Ni": 11.5, "Ru": 16.1, "P": 16.1}}, "structure": {"cell": {"a": 3.891, "c": 9.743}, "sites": [["Y", "2a", 0, 0, 0], ["Ni", "2c", 0, 0.5, 0.25], ["Ru", "2d", 0, 0.5, 0.75], ["P", "4e", 0, 0, 0.3809]], "relaxed_in": "r²SCAN", "starting_structure": "a calculated one from the Alexandria database"}, "ground_state": {"method": "r²SCAN", "program": "our DFT code", "energy_above_hull_meV_per_atom": 96, "magnetic_order": "antiferromagnetic", "kind_of_order_is_decided_in_this_method": false}, "notes_on_the_results": {"notes": ["The remaining notes are on the crystal's structure and ground state.", "The magnetic order is undecided, since the lowest states are too close to rank with confidence. DFT often gives a metal weak moments that the real one lacks, so this one's may not be real."]}, "run_times": {"this_property": ["Our DFT code, r²SCAN single point with Bader charges (10 atoms, 600 k-points, spin-polarised): 2.0 min on 4 vCPUs (Intel Xeon)."]}}